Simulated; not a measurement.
{"formula": "AgSnSbTe3", "space_group": "P2_1/m", "property": "orbital make-up of the electronic states", "method": {"name": "r²SCAN+rVV10, with Löwdin's projections of the states", "program": "our DFT code", "known_error": "In our tests on 61 crystals, our DFT code and VASP agreed within 0.05 eV on a centre and 1 point on a share nine times in ten, but another choice of orbitals often changes a share by 10 to 60% of itself, and typically moves a centre by 0.1 eV, or by 0.3 for an early metal's d and 0.7 for a metal's p."}, "notes": ["Our DFT code projects the states on free atoms' orbitals, made orthogonal by Löwdin's method, and our own script averages over energy, so counts and shares are approximate.", "A shell's centre is the mean energy of the middle 80% of its filled states, over all its element's atoms, and its marks are the means around their 10% and 90% points. Its count includes its share of the bonds, so a formally empty shell has one too.", "Energies are from the valence-band top, and states are counted down to −12 eV, or −17 for Sn 5s, Sn 5p, Sb 5s, Sb 5p, Te 5s and Te 5p. A shell may have gaps between its marks, so its centre is a mean and needn't be a level. Weight in a distant band can pull a mark far out, and the centre too.", "The shares of the highest filled and the lowest empty state are means over any states that are degenerate with them. Those within 0.3 eV can differ, since a flatter band nearby can outweigh that state.", "The rest of the states lies in shells that aren't named, such as most elements' outer s, or in no orbital, as between the atoms. Most metals' empty p shells aren't projected on, so their neighbours' counts and shares take in part of that weight.", "These states are calculated without spin–orbit coupling, which would split Sb 5p, Sn 5p and Te 5p.", "The remaining notes are on the crystal's structure and ground state.", "r²SCAN+rVV10 puts Cu's and Ag's filled d levels too high, so such a compound's gap is typically 0.6 to 1.1 eV too narrow, and can close."], "structure": {"cell": {"a": 8.74, "b": 4.293, "c": 9.81, "beta": 101.67}, "sites": [["Ag", "2e", 0.0689, 0.25, 0.0848], ["Sn", "2e", 0.2038, 0.25, 0.7818], ["Sb", "2e", 0.6805, 0.25, 0.6323], ["Te", "2e", 0.0871, 0.25, 0.3733], ["Te", "2e", 0.5782, 0.25, 0.3327], ["Te", "2e", 0.7304, 0.25, 0.9831]], "relaxed_in": "r²SCAN+rVV10", "starting_structure": "a calculated one from the Alexandria database"}, "values": {"filled_shells": {"Ag 4d": {"electrons_per_atom": 9.9, "centre_eV": -4.46, "lower_mark_eV": -5.2, "upper_mark_eV": -2.9}, "Sn 5s": {"electrons_per_atom": 1.9, "centre_eV": -6.27, "lower_mark_eV": -9.0, "upper_mark_eV": -1.4}, "Sn 5p": {"electrons_per_atom": 1.9, "centre_eV": null, "lower_mark_eV": null, "upper_mark_eV": -1.2}, "Sb 5s": {"electrons_per_atom": 1.9, "centre_eV": -8.97, "lower_mark_eV": -12.5, "upper_mark_eV": -2.1}, "Sb 5p": {"electrons_per_atom": 2.8, "centre_eV": null, "lower_mark_eV": null, "upper_mark_eV": -1.6}, "Te 5s": {"electrons_per_atom": 1.8, "centre_eV": -11.18, "lower_mark_eV": -12.4, "upper_mark_eV": -6.6}, "Te 5p": {"electrons_per_atom": 4.4, "centre_eV": -2.65, "lower_mark_eV": -5.8, "upper_mark_eV": -0.8}}, "shares_within_0.3_eV_of_the_valence_band_top_percent": {"Te 5p": 72, "Sb 5s": 8, "Sn 5s": 7, "Ag 4d": 3, "Sb 5p": 3, "Sn 5p": 3, "Te 5s": 1, "the rest": 3}, "shares_within_0.3_eV_of_the_conduction_band_bottom_percent": {"Sn 5p": 47, "Sb 5p": 23, "Te 5p": 18, "Te 5s": 3, "Ag 4d": 2, "Sn 5s": 1, "Sb 5s": 1, "the rest": 7}, "shares_of_the_highest_filled_state_percent": {"Te 5p": 73, "Sn 5s": 9, "Sb 5s": 9, "Ag 4d": 4, "Sb 5p": 2, "Sn 5p": 1, "the rest": 3}, "shares_of_the_lowest_empty_state_percent": {"Sn 5p": 52, "Sb 5p": 25, "Te 5p": 15, "Ag 4d": 2, "Te 5s": 1, "Sb 5s": 1, "the rest": 5}}, "ground_state": {"method": "r²SCAN+rVV10", "program": "our DFT code", "energy_above_hull_meV_per_atom": 52, "magnetic_order": "none"}, "notes_on_the_results": {"notes": ["Part of Sn 5p lies far down, among the s bands, which pull its lower mark down to −10.1 eV, and can pull its centre too, which comes out at −3.61 eV, so neither is given as a value.", "Part of Sb 5p lies far down, among the s bands, which pull its lower mark down to −9.4 eV, and can pull its centre too, which comes out at −3.96 eV, so neither is given as a value."]}, "run_times": {"this_property": ["Our DFT code, r²SCAN+rVV10 single point with density of states (12 atoms, 84 k-points, 546-point k-mesh for the density of states): 42 s on 16 vCPUs (AMD EPYC)."]}}